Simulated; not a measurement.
{"formula": "Mn2CoGe", "space_group": "P4/mmm", "property": "magnetocrystalline anisotropy and orbital moments", "method": {"name": "r²SCAN with spin–orbit coupling, in the projected form, by second variation, summed by tetrahedra, without the spins' canting", "program": "dft", "known_error": "On 20 ferromagnetic metals in our tests, given their measured structures and orders, it had the measured easy direction for 16 and the anisotropy constant within a factor of two for 10, but another order can reverse its sign. r²SCAN has no unique form for spins that can tilt. On 60 random magnets with small cells, in the DFT code but with smearing, older PAW data and coarser k-meshes, the spin–orbit part in its multicollinear form, which we trust less, differed from the projected form's by a median of 21%, and had the other sign for 6."}, "notes": ["These values belong to the calculated collinear order, which may well not be the real one, and another order would have others.", "The anisotropy field is 2K/M, the magnetic hardness is √(K/μ₀M²), and the bound on the energy product is for a coercivity as large as that field.", "The anisotropy is for 0 K, and includes the dipolar energy. We haven't tested the orbital moments against measurements.", "The remaining notes are on the crystal's structure and ground state.", "r²SCAN puts the magnetic metals Cr, Fe and Co too low in energy beside many of their compounds, so one that has been made can seem unstable, most of all where that element is among its competing phases.", "r²SCAN can give a metal moments that are too large, or that the real one lacks, and can choose the wrong order.", "r²SCAN's large moments on Mn made several metals' volumes over 5% too large in our tests."], "caution": "The crystal's structure or ground state is in some doubt; see the notes after the results.", "structure": {"cell": {"a": 4.032, "c": 3.28}, "sites": [["Mn", "2e", 0, 0.5, 0.5], ["Co", "1a", 0, 0, 0], ["Ge", "1c", 0.5, 0.5, 0]], "relaxed_in": "r²SCAN", "starting_structure": "a calculated one from the Alexandria database"}, "values": {"anisotropy_constant_MJ_per_m3": 0.052, "anisotropy_energy_meV_per_magnetic_atom": 0.0058, "easy_axis": "c", "direction_is_clear_of_the_k_point_error": true, "anisotropy_field_T": 0.068, "magnetic_hardness_parameter": 0.13, "bound_on_the_energy_product_kJ_per_m3": 101, "spin_magnetisation_T": 1.95, "orbital_moments_μB": {"spins along c": {"Mn": 0.013, "Co": 0.066}, "spins along a": {"Mn": 0.015, "Co": 0.06}}}, "measured": ["Measured on Mn2CoGe (F-43m): saturation moment per atom 0.7475 μB (polycrystal, 5 K, SQUID)."], "ground_state": {"method": "r²SCAN", "program": "dft", "energy_above_hull_meV_per_atom": 43, "magnetic_order": "ferromagnetic"}, "notes_on_the_results": {"notes": ["Spin–orbit coupling is added to the collinear state by second variation. In r²SCAN the spin moments within atomic spheres are Mn 3.55, Co 1.92, Ge −0.12 μB. The magnetic atoms are taken to be those of Mn and Co.", "The easy axis is c. Spins at right angles to it, along a, cost 0.0058 meV per magnetic atom more, so K = 0.052 MJ/m³, to within about 0.018 from the k-points and how they are summed.", "In meV per magnetic atom, the energy along a less that along c is made of +0.0154 from spin–orbit coupling in second variation with smearing, −0.0009 from removing the smearing and −0.0087 from the dipolar fields between the atoms (without a sample's shape). Half the change in each element's spin–orbit energy is Mn −0.0139, Co +0.0308, Ge −0.0005. That splits what two elements cause together equally between them, and would add up to the first part if second order were exact.", "Orbital moments are means over a site's atoms, projected on orthogonalised (Löwdin) atomic orbitals, in second variation, and positive where parallel to the atom's spin.", "The dipolar part is summed over the spin density of the run without spin–orbit coupling. It leaves out each atom's field on itself, taking an atom to be all the points that lie nearest to it.", "In its projected form, r²SCAN sees the spin density only along the direction that is being tested, so a tilt of the spins away from that direction has no exchange field. Symmetry lets the spins cant when they lie along some of these directions. The projected form leaves out the energy of that canting, which can exceed the whole anisotropy, and reverse its sign.", "The finest k-mesh has 5,488 points. The directions' energies are summed on it by tetrahedra, which have no smearing but converge more slowly with the k-mesh. The density, the spin and orbital moments and the elements' shares have a Gaussian smearing of 0.1 eV. The PAW data and the cutoff, of 561 eV, are the defaults of the DFT code.", "The remaining notes are on the crystal's structure and ground state.", "The crystal's relaxation moved far from the starting structure."]}, "run_times": {"this_property": ["r²SCAN single point (4 atoms, 686 k-points, spin-polarised): 7 s on 4 vCPUs (Intel Xeon).", "NumPy and SciPy, dipolar sum over the spin density: 1 s on 4 vCPUs (Intel Xeon).", "r²SCAN single point with force-theorem magnetic anisotropy, continued from the converged state (4 atoms, 686 k-points, 5,488-point k-mesh for the non-self-consistent bands, spin-polarised): 52 s on 4 vCPUs (Intel Xeon).", "Together these used 4.0 vCPU-minutes."]}}